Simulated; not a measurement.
{"formula": "Cs3PuCl7", "space_group": "Cm", "property": "orbital make-up of the electronic states", "method": {"name": "r²SCAN+U (U = 1 eV on Pu), with Löwdin's projections of the states", "program": "dft", "known_error": "We haven't tested it with a U on an f shell, and without a U another choice of orbitals often changes a share by 10 to 60% of itself, and typically moves a centre by 0.1 eV, or by 0.3 for an early metal's d and 0.7 for a metal's p."}, "notes": ["The DFT code projects the states on free atoms' orbitals, made orthogonal by Löwdin's method, and our own script averages over energy, so counts and shares are approximate.", "A shell's centre is the mean energy of the middle 80% of its filled states, over all its element's atoms, and its marks are the means around their 10% and 90% points. Its count includes its share of the bonds, so a formally empty shell has one too.", "Energies are from the valence-band top, and states are counted down to −12 eV, or −17 for Cs 5p, Pu 6d and Cl 3p. A shell may have gaps between its marks, so its centre is a mean and needn't be a level. Weight in a distant band can pull a mark far out, and the centre too.", "The U lowers the filled states of the shell that it acts on and raises the empty ones, so these figures depend on its size.", "In reality the 5f states of Pu are much changed by spin–orbit coupling and by correlation, which are left out, so their figures are only a rough guide.", "The shares of the highest filled and the lowest empty state are means over any states that are degenerate with them. Those within 0.3 eV can differ, since a flatter band nearby can outweigh that state.", "The rest of the states lies in shells that aren't named, such as most elements' outer s, or in no orbital, as between the atoms. Most metals' empty p shells aren't projected on, so their neighbours' counts and shares take in part of that weight.", "The empty d shell of Cs isn't projected on, so the other atoms' shares take in part of that weight.", "The d shell of Pu is wide enough to take in part of the neighbours' states, so its weight in the filled states can be too high.", "These states are calculated without spin–orbit coupling, which would split Cs 5p.", "The remaining notes are on the crystal's structure and ground state.", "r²SCAN+U can choose the wrong magnetic order, or give one to a crystal that really has none."], "caution": "The crystal's structure or ground state is in some doubt; see the notes after the results.", "values": {"filled_shells": {"Cs 5p": {"electrons_per_atom": 6.0, "centre_eV": -6.52, "lower_mark_eV": -6.7, "upper_mark_eV": -6.4}, "Pu 6d": {"electrons_per_atom": 2.2, "centre_eV": null, "lower_mark_eV": null, "upper_mark_eV": -2.0}, "Pu 5f": {"electrons_per_atom": 4.8, "centre_eV": -1.89, "lower_mark_eV": -2.5, "upper_mark_eV": -0.7}, "Cl 3p": {"electrons_per_atom": 5.5, "centre_eV": -1.52, "lower_mark_eV": -2.7, "upper_mark_eV": -0.2}}, "shares_within_0.3_eV_of_the_valence_band_top_percent": {"Cl 3p": 96, "Pu 5f": 1, "the rest": 3}, "shares_within_0.3_eV_of_the_conduction_band_bottom_percent": {"Pu 5f": 85, "Cl 3p": 13, "the rest": 2}, "shares_of_the_highest_filled_state_percent": {"Cl 3p": 95, "Pu 5f": 2, "the rest": 3}, "shares_of_the_lowest_empty_state_percent": {"Pu 5f": 92, "Cl 3p": 7, "the rest": 1}, "other_spins_edge_below_the_valence_band_top_eV": 0.02, "other_spins_edge_above_the_conduction_band_bottom_eV": 1.05, "top_and_bottom_have_opposite_spins": false}, "structure": {"cell": {"a": 9.464, "b": 10.11, "c": 9.27, "beta": 109.78}, "sites": [["Cs", "2a", 0, 0, 0], ["Cs", "4b", 0.0864, 0.2622, 0.5427], ["Pu", "2a", 0.5006, 0, 0.0622], ["Cl", "2a", 0.3817, 0, 0.283], ["Cl", "2a", 0.5992, 0, 0.8301], ["Cl", "2a", 0.8841, 0, 0.6135], ["Cl", "4b", 0.1872, 0.3194, 0.2139], ["Cl", "4b", 0.3087, 0.1773, 0.9103]], "relaxed_in": "r²SCAN+U (U = 1 eV on Pu)", "starting_structure": "a calculated one from the Alexandria database"}, "ground_state": {"method": "r²SCAN+U", "program": "dft", "energy_above_hull_meV_per_atom": 48, "magnetic_order": "ferromagnetic", "kind_of_order_is_decided_in_this_method": false}, "notes_on_the_results": {"notes": ["Part of Pu 6d lies far down, among the s bands, which pull its lower mark down to −14.0 eV, and can pull its centre too, which comes out at −5.06 eV, so neither is given as a value.", "The highest energy at which Cs 5p holds most of the states is −6.34 eV, and the next band begins 3.25 eV above that.", "The remaining notes are on the crystal's structure and ground state.", "The ground state's moments on plutonium are the spins alone, without the orbital moments that spin–orbit coupling brings. The real moments on plutonium, and their order, may be quite different, or they may vanish.", "The magnetic order is undecided, since the lowest states are too close to rank with confidence.", "The electrons with a U may settle in several states, and this is the lowest that a search found in this cell."]}, "run_times": {"this_property": ["r²SCAN+U single point with density of states (11 atoms, 48 k-points, 567-point k-mesh for the density of states, spin-polarised): 2.9 min on 16 vCPUs (Intel Xeon)."]}}